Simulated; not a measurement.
{"formula": "LaS", "space_group": "Fm-3m", "property": "phonon-limited electrical resistivity", "method": {"name": "Harmonic phonons and their coupling to the electrons by linear response in r²SCAN, without spin–orbit coupling, and then the Boltzmann equation, whose result our own script scales to the converged plasma energy", "program": "dft", "known_error": "In our tests it gave 0.35 to 1.6 times the measured resistivities of 37 compounds, and typically 0.85 times."}, "notes": ["The mesh of phonons stands for a supercell 17 Å wide. The electrons' smearing of 0.4 eV, with which the phonons were calculated, can hide a weak charge-density wave. For the sums over the Fermi surface, the phonons and their coupling were interpolated onto a much denser mesh.", "The wire is a square one along an edge of the cubic cell, whose walls scatter every electron diffusely. Wires in other directions may differ: in our two tests on cubic metals, they gave up to 7% more in NiAl, and about twice as much in ReO₃.", "In our tests on 20 superconductors, λ in r²SCAN was typically 1.5 times the value inferred from experiment."], "caution": "Some of these results are doubtful; see the notes after them.", "structure": {"cell": {"a": 5.866}, "sites": [["La", "4a", 0, 0, 0], ["S", "4b", 0.5, 0.5, 0.5]], "relaxed_in": "r²SCAN+rVV10", "starting_structure": "a measured one from the Crystallography Open Database"}, "values": {"resistivity_300K_microohm_cm": 17, "resistivity_rise_300K_percent_per_K": 0.36, "resistivity_77K_microohm_cm": 3.0, "resistivity_of_8nm_wire_along_best_of_three_axes_300K_microohm_cm": 29, "current_weighted_mean_free_path_300K_nm": 6.9, "drude_lifetime_300K_fs": 8.4, "electronic_thermal_conductivity_by_wiedemann_franz_300K_W_per_m_K": 43, "plasma_energy_eV": 5.8, "root_mean_square_fermi_speed_1e6_m_per_s": 0.74, "states_of_both_spins_at_fermi_level_per_eV_per_atom": 0.61, "electron_phonon_coupling_lambda": 0.41, "transport_electron_phonon_coupling": 0.5, "phonon_energy_below_which_half_of_the_transport_coupling_lies_meV": 12, "phonon_energy_below_which_half_of_the_resistivity_at_77K_lies_meV": 12}, "measured": ["The measured resistivity is 25 μΩ cm, at an unstated temperature (quoted by Cahay et al., arXiv:1107.2547, 2011).", "A measured resistivity includes scattering by defects, and in a magnet by spins.", "Measured: resistivity 25 μΩ cm (295 K).", "Measured: resistivity 30 μΩ cm (NaCl type)."], "ground_state": {"method": "r²SCAN+rVV10", "program": "dft", "energy_above_hull_meV_per_atom": 0, "magnetic_order": "none"}, "notes_on_the_results": {"notes": ["The values aren't for the structure given, but for the one to which it relaxes again in r²SCAN without dispersion forces, where its volume is 1.1% larger.", "The density of states is averaged over much less than 0.1 eV, and a mean over that range differs from it.", "In μΩ cm, the resistivity is 1207 times the transport coupling, λ_tr, over the square of the plasma energy in eV, times 0.96 for how fully 300 K excites the phonons, and times 1.01 for the rest: the current favours the states that scatter least, and the bands change within kT of the Fermi level. The rise with temperature and the value at 77 K are by Ziman's formula, which at 77 K lay 10 to 80% above the full Boltzmann equation in our tests.", "The mean free path isn't scaled to the converged plasma energy, and its convergence with the mesh for the Fermi surface wasn't checked. With an eighth of the points on the mesh for the Fermi surface, the resistivity comes out 4% lower, and the wire's differs by 3%. The density of states on the mesh for the Fermi surface is 3% below the converged one, so λ is probably about as much too low. The figure that is given for the states at the Fermi level is the converged one, and not the mesh's. The phonons' own mesh wasn't refined."]}, "run_times": {"this_property": ["r²SCAN single point (2 atoms, 6×6×6 k-mesh): 5 s on 4 vCPUs (AMD EPYC).", "r²SCAN relaxation, 2 runs (2 atoms): 6 s (16×16×16 k-mesh, 2 steps) and 9 s (12×12×12 k-mesh, 4 steps) on 4 vCPUs (AMD EPYC).", "r²SCAN DFPT electron–phonon coupling with its ground state, Boltzmann resistivity and Eliashberg equations (2 atoms, 12×12×12 k-mesh, 4×4×4 q-mesh, 28×28×28 fine k- and q-mesh): 12 min on 16 vCPUs (AMD EPYC).", "Together these used 3.3 vCPU-hours."]}}